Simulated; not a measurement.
{"formula": "V2FeCoIr2Al2", "space_group": "P-4m2", "property": "magnetic ground state among collinear orders", "method": {"name": "r²SCAN", "program": "dft", "known_error": "On metals of V to Ni other than oxides and halides in our tests, it told rightly whether a magnet has a net moment or is an antiferromagnet in 82 of 96, made strong magnets' net moments 14% too large on average, and gave moments to 13 of 22 that have no magnetic order. Its competing phases and elements may have used any of our builds. Put on one zero, their energies agreed within 0.13 meV per atom in nine of ten, but about one magnetic run in fifty ended in another state."}, "notes": ["The moments are spins alone, and a site's is that within a sphere whose radius is about 0.4 of its atom's shortest bond.", "A label such as Ir1 counts that element's sites, in the structure's order.", "The values with spin–orbit coupling rest on a further run, with no atom moved and the spins started along c. All the others leave it out.", "The polarisation is averaged over about 0.1 eV.", "Moments that are too large can reverse the polarisation's sign, as they do in iron.", "r²SCAN puts the magnetic metals Cr, Fe and Co too low in energy beside many of their compounds, so one that has been made can seem unstable, most of all where that element is among its competing phases.", "In our tests r²SCAN made most magnetic metals' net moments too large, a few by over half. A weak moment can be several times too large, and even a large one may not be real."], "caution": "Some of these results are doubtful; see the notes after them.", "structure": {"cell": {"a": 4.189, "c": 5.932}, "sites": [["V", "2g", 0, 0.5, 0.2444], ["Fe", "1a", 0, 0, 0], ["Co", "1c", 0.5, 0.5, 0.5], ["Ir", "1b", 0.5, 0.5, 0], ["Ir", "1d", 0, 0, 0.5], ["Al", "2g", 0, 0.5, 0.7449]], "relaxed_in": "r²SCAN", "starting_structure": "a calculated one from the Open Quantum Materials Database"}, "values": {"magnetic_order": "ferrimagnetic", "kind_of_order_is_decided_in_this_method": false, "net_moment_μB_per_formula_unit": 0.41, "magnetisation_T": 0.046, "site_moments_μB": {"V": 0.52, "Fe": -2.31, "Co": 1.62, "Ir1": -0.09, "Ir2": 0.06}, "spin_polarisation_at_fermi_level_percent": 7, "with_spin_orbit": {"sizes_of_spin_moments_μB": {"V": 0.5, "Fe": 2.33, "Co": 1.62}, "net_spin_moment_μB_per_formula_unit": 0.34}, "without_it_on_the_same_k_points": {"sizes_of_spin_moments_μB": {"V": 0.51, "Fe": 2.32, "Co": 1.62}, "net_spin_moment_μB_per_formula_unit": 0.37}, "list_of_orders": [{"order": "the ground state's order (spins opposed in all of the Co–Fe pairs at 4.18 Å, none of the Co–Co pairs at 4.18 Å and none of the Fe–Fe pairs at 5.90 Å)", "energy_meV_per_magnetic_atom": -40}, {"order": "spins opposed in half of the Co–Fe pairs at 4.18 Å, all of the Co–Co pairs at 4.18 Å and none of the Fe–Fe pairs at 5.90 Å", "energy_meV_per_magnetic_atom": -35}, {"order": "spins opposed in half of the Co–Fe pairs at 4.18 Å, none of the Co–Co pairs at 4.18 Å and all of the Fe–Fe pairs at 5.90 Å", "energy_meV_per_magnetic_atom": -21}, {"order": "parallel spins (1.7 μB on Fe)", "energy_meV_per_magnetic_atom": 0}]}, "ground_state": {"method": "r²SCAN", "program": "dft", "energy_above_hull_meV_per_atom": 43}, "notes_on_the_results": {"notes": ["By their coarse meshes of k-points, the list's energies can be several meV off.", "The magnetic order is undecided, since the lowest states are too close to rank with confidence. One of them has opposed spins and no net moment, and the values are for another. Spins are opposed in all of the Fe–V pairs at 2.55 Å and in none of the Co–V pairs at 2.59 Å.", "This is the lowest state found from 16 collinear starts. The list's distances and energies, per V or Fe or Co atom, are from rougher runs with fewer k-points, on the structure relaxed from parallel spins. With the two compared states relaxed and with the full k-points, this state lies 42 meV per V or Fe or Co atom below parallel spins. The list leaves out further states, from −19.4 up."]}}